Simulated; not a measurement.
{"formula": "KNd2CuS4", "space_group": "Cmcm", "property": "electric field gradients and quadrupole couplings", "method": {"name": "r²SCAN", "program": "our DFT code", "known_error": "In our tests on 74 crystals, 83 quadrupole couplings of various elements lay typically 10% from the measured ones, and within 25% four times in five, though small ones can be far off."}, "notes": ["The gradients are for atoms at rest. Vzz is the tensor's principal value of largest size. A coupling is the size of eQVzz/h, for the isotope's tabulated quadrupole moment Q (Stone, IAEA, INDC(NDS)-0833, 2021). A site's number counts its element's sites in the structure's order.", "Any hyperfine field from the 4f moments of Nd is left out.", "The remaining notes are on the crystal's structure and ground state.", "Nd is calculated as trivalent, with its 4f electrons held in the core, so their moment and levels are left out. Its PAW file is pslibrary's, regenerated with an added f projector that was set by agreement with VASP.", "r²SCAN puts Cu's and Ag's filled d levels too high, so such a compound's gap is typically 0.6 to 1.1 eV too narrow, and can close."], "caution": "Some of these results are doubtful; see the notes after them.", "values": {"sites": {"K": {"Vzz_1e21_V_per_m2": 0.66, "asymmetry": 0.6, "isotope": "39K", "quadrupole_coupling_size_MHz": 0.96, "highest_NQR_line_MHz": 0.508}, "Nd": {"Vzz_1e21_V_per_m2": null}, "Cu": {"Vzz_1e21_V_per_m2": -2.0, "asymmetry": 0.87, "Vzz_axis": "along a", "isotope": "63Cu", "quadrupole_coupling_size_MHz": 10.6, "highest_NQR_line_MHz": 5.95}, "S1": {"Vzz_1e21_V_per_m2": -1.43, "asymmetry": 0.93, "isotope": "33S", "quadrupole_coupling_size_MHz": 2.4, "highest_NQR_line_MHz": 1.36}, "S2": {"Vzz_1e21_V_per_m2": 5.84, "asymmetry": 0.53, "isotope": "33S", "quadrupole_coupling_size_MHz": 9.79, "highest_NQR_line_MHz": 5.12}, "S3": {"Vzz_1e21_V_per_m2": 3.74, "asymmetry": 0.35, "isotope": "33S", "quadrupole_coupling_size_MHz": 6.27, "highest_NQR_line_MHz": 3.2}}}, "structure": {"cell": {"a": 4.067, "b": 13.876, "c": 14.003}, "sites": [["K", "4c", 0, 0.1068, 0.25], ["Nd", "8f", 0, 0.3652, 0.0622], ["Cu", "4c", 0, 0.8371, 0.25], ["S", "4a", 0, 0, 0], ["S", "4c", 0, 0.4294, 0.25], ["S", "8f", 0, 0.2634, 0.6159]], "relaxed_in": "r²SCAN", "starting_structure": "a measured one from the Crystallography Open Database"}, "ground_state": {"method": "r²SCAN", "program": "our DFT code", "energy_above_hull_meV_per_atom": 0, "magnetic_order_without_4f_moments": "none"}, "notes_on_the_results": {"notes": ["In 10²¹ V/m², Vzz comes out as +1.24 (asymmetry 0.76) at Nd. That isn't given as a value, since the 4f electrons are frozen as a round shell, which leaves out their own gradient.", "By Löwdin's projections, Cu's d orbitals hold 9.78 electrons, and dxy + dx²−y² − (dxz + dyz)/2 − dz² is −0.03, with z along the axis of Vzz. These counts move charge from anions to cations, so they compare only between sites with like neighbours, and to about 0.03 electron. A positive imbalance makes Vzz more positive, but uneven p orbitals, which aren't counted, often outweigh it.", "Where the asymmetry is near 1, Vzz's sign and axis say little."]}, "run_times": {"this_property": ["Our DFT code, r²SCAN single point with electric field gradients (16 atoms, 96 k-points): 29 s on 4 vCPUs (AMD EPYC).", "Our DFT code, r²SCAN single point (16 atoms, 96 k-points): 46 s on 4 vCPUs (AMD EPYC).", "Together these used 5.0 vCPU-minutes."]}}